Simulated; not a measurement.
{"formula": "FeSi", "space_group": "P2_13", "property": "the elastic constants, and the bulk, shear and Young's moduli", "method": {"name": "small strains, starting from the crystal as relaxed in LDA", "program": "our DFT code", "run_in": "LDA", "as_run": ["Our DFT code strained the relaxed crystal, in LDA."], "in_general": "The cell is strained slightly along each independent direction, its atoms are relaxed, and the elastic constants are read from the stresses, in the ground state's own method and magnetic order. The moduli are Hill's means for a dense polycrystal at 0 K. They say how a perfect crystal gives at first, and nothing of when it yields or breaks. Our DFT code, VASP or ABINIT gives the forces and stresses, and our own scripts fit the constants to them. Outside our DFT code they also relax the atoms, and they correct VASP's stress for its cutoff."}, "notes": ["Our DFT code strained the relaxed crystal, in LDA."], "values": {"bulk_modulus_in_GPa": 251, "shear_modulus_in_GPa": 158, "Young's_modulus_in_GPa": 391}, "structure": {"cell": {"a": 4.369}, "sites": [["Fe", "4a", 0.1131, 0.1131, 0.1131], ["Si", "4a", 0.4091, 0.4091, 0.4091]], "relaxed_in": "LDA", "starting_structure": "a calculated one from the Materials Project"}, "notes_on_the_results": {"notes": ["Elastic constants in GPa (atoms relaxed under strains of about 1%): C₁₁ = 438, C₁₂ = 158, C₄₄ = 171.", "A polycrystal, by Hill's mean: bulk modulus 251 GPa, shear modulus 158 GPa, Young's modulus 391 GPa, Poisson's ratio 0.24."]}, "run_times": {"this_calculation": ["Our DFT code, LDA relaxation in a fixed cell for the elastic constants, 2 runs (8 atoms, 16×16×16 k-mesh): 90 s (4 steps) and 2.9 min (5 steps) on 16 vCPUs (Intel Xeon)."]}}